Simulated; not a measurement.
{"step": "IrO(EtCp)* → Ir(EtCp)* + O*", "abbreviations": {"EtCp": "ethylcyclopentadienyl, C7H9"}, "face": "Ir(100)", "about": "Part of a network of reactions for the thermal atomic layer deposition of Ir on itself. The slab was cut from the crystal at rev-vdW-DF2's lattice (a = 3.859 Å), and is 7.7 Å thick, with its lowest 60% of atoms held. In rev-vdW-DF2 its surface energy is 22% above that of the lowest face that was tried, (111). In rev-vdW-DF2's tests of this slab with Cl, CO and an adatom, a finer k-mesh than the energies' moved an energy of adsorption by up to 0.009 eV (0.5%), a wider cell (where the site was the same) by 0.02 eV (0.9%), and more held layers by 0.06 eV (3.3%), where the percentages are of those energies' mean size. This face is as it was cut. A real clean Ir(100) takes on a denser, nearly hexagonal top layer, which many adsorbates undo, and which wasn't calculated.", "method": "Plane-wave PAW DFT in our DFT code. rev-vdW-DF2 made the structures and vibrations, from starts that learned potentials proposed, and r²SCAN+rVV10, optB88-vdW and RPBE are single points on those structures. optB88-vdW is close kin to rev-vdW-DF2, so their agreement shows little, and RPBE has no dispersion, so it binds large fragments too weakly. A star marks what is adsorbed. Each fragment is alone in its cell on a clean face, where a film that grows is crowded and rough. Energies are electronic, with no zero-point energy unless they say so. The slab is Ir80, with its lowest 48 atoms held, in a cell of 1.19 nm² by 27.5 Å, with a dipole correction. Its k-mesh is 2×2 shifted for structures and 3×3 shifted for energies, which are extrapolated from a Gaussian smearing of 0.2 eV. Each energy had a search for lower electronic states. rev-vdW-DF2's also tested for a magnet, and the other methods have spin only where it found one. Wavenumbers are with the slab held still, so by the reduced mass the stretch of a bond to one of its atoms is too low, by up to about half where that atom is much the lighter. Reactants and products are each at their lowest found, and apart, from runs that aren't among those timed here. Atoms count as bonded within 1.22 times the sum of their covalent radii plus 0.1 Å, and hollows of different stacking aren't told apart.", "search": "The learned potential PET-MAD began 18 scans and 40 guesses with the bonds half made, and refined the lowest, which it also tried at 24 other places. Another learned potential climbed from 32 copies of the lowest tops. A second search began from a low pose of IrO(EtCp)* that DFT had relaxed. DFT tried 6 of the lowest paths, and a lower one may exist. Moves between sites and conformers are taken to be faster than the step. One calculator jumped between all these structures, which is the likely cause of any warning on its trajectory's energy.", "known_errors": ["Against 15 barriers of small molecules on Ru, Rh, Ir and NiAl, derived from measurements (three are those of functionals that match molecular beams, one of them RPBE), the mean absolute error was 0.41 eV (46% of the mean size) in rev-vdW-DF2, 0.50 (55%) in r²SCAN+rVV10, 0.35 (39%) in optB88-vdW and 0.16 (18%) in RPBE. On average rev-vdW-DF2 put the 7 from the gas 0.56 eV (77%) too low, the 5 splittings on the surface 0.29 eV (31%) too low and the 3 recombinations 0.28 eV (22%) too high. In rev-vdW-DF2, 29 differences between them of over 0.2 eV (0.87 on average) were 58% off, and 86% had the right sign. So rev-vdW-DF2 missed our pass mark (0.2 eV and 25%, with differences under 50% off and 85% right in sign). RPBE met it. Trends between faces are barely tested. No measured case had a halogen, a precursor or a large ligand, or was on Mo or a silicide.", "In all 26 whole reactions that were checked against tabulated enthalpies (of metal halides, carbonyls and RuO₄), all four methods put the way from the gaseous precursor to the film too far uphill, by a mean 1.6 to 1.9 eV a molecule (47% to 57% of the mean size). Their spread doesn't show this error, and how it's shared among the steps is unknown.", "A random 162 steps were searched again on PET-MAD alone, about three times as hard and from another seed. In rev-vdW-DF2 its top was over 0.1 eV lower (about 14% of a typical barrier) in 24, and that much higher in 11. Only 10 of the lower ones were converged saddles that lead to the products, and those were at most 0.5 eV lower.", "As a test of the program alone, VASP made r²SCAN+rVV10 single points on the same structures for 1099 steps of smaller fragments without spin. Its barriers differed from our DFT code's by a mean 0.004 eV (0.6% of their mean size), and by at most 0.03."], "outcome": "The top is a saddle that was converged on DFT's forces, with a negative curvature along its mode. DFT relaxations from its two sides gave the structures before and after it. Those could stop at 0.05 eV/Å, so either may be a shelf and no true minimum.", "top_above_the_reactants_eV": {"rev-vdW-DF2": 0.59, "r²SCAN+rVV10": 0.53, "optB88-vdW": 0.57, "RPBE": 0.81, "range": "0.28 eV, 45% of their mean size (0.06 eV without RPBE)"}, "reaction_energy_eV": {"rev-vdW-DF2": -0.39, "r²SCAN+rVV10": -0.52, "optB88-vdW": -0.49, "RPBE": -0.94, "range": "0.55 eV, 94% of their mean size (0.13 eV without RPBE)", "signs": "agree"}, "rates": {"about": "By transition-state theory, at kT/h over the highest in free energy of the top and the two sides, with no tunnelling, diffusion or count of equivalent paths. Where two fragments meet, a constant is per site, and is to be multiplied by both coverages. The adsorbate's atoms vibrate harmonically on a rigid slab, with imaginary modes and those under 50 cm⁻¹ raised to that, which understates the entropy of what is loosely bound.", "°C": [200, 300, 400], "forward": {"rev-vdW-DF2_zero_point_change_to_the_top_eV": -0.05, "rev-vdW-DF2_prefactor_over_the_top_at_300_°C_per_s": "2.9e+12", "log10_rate_constant_per_s": {"rev-vdW-DF2": [6.7, 7.7, 8.4], "r²SCAN+rVV10": [7.4, 8.3, 8.9], "optB88-vdW": [6.9, 7.9, 8.6], "RPBE": [4.3, 5.8, 6.8], "range": [3.1, 2.5, 2.1], "range_without_RPBE": [0.7, 0.6, 0.5]}}, "backward": {"rev-vdW-DF2_zero_point_change_to_the_top_eV": -0.1, "rev-vdW-DF2_prefactor_over_the_top_at_300_°C_per_s": "3.1e+11", "log10_rate_constant_per_s": {"rev-vdW-DF2": [2.1, 3.8, 4.9], "r²SCAN+rVV10": [1.5, 3.2, 4.5], "optB88-vdW": [1.2, 3.0, 4.3], "RPBE": [-6.1, -3.0, -0.9], "range": [8.2, 6.8, 5.8], "range_without_RPBE": [0.9, 0.8, 0.6]}}}, "in_rev-vdW-DF2": {"apart": {"IrO(EtCp)*": "Ir to 4 Ir; C to 1 Ir (×4)", "Ir(EtCp)*": "Ir to 4 Ir", "O*": "O to 2 Ir"}, "along_the_path": {"before": {"eV_against_the_top_on_the_structures_mesh": -0.43, "parting_Ir1–O18_Å": 1.89, "bonded": "Ir to 4 Ir; C to 1 Ir (×4); O to 1 Ir"}, "top": {"eV_against_the_top_on_the_structures_mesh": 0.0, "parting_Ir1–O18_Å": 2.25, "bonded": "Ir to 4 Ir; C to 1 Ir (×4); O to 2 Ir"}, "after": {"eV_against_the_top_on_the_structures_mesh": -0.28, "parting_Ir1–O18_Å": 3.08, "bonded": "Ir to 4 Ir; C to 1 Ir (×4); O to 2 Ir"}}, "at_the_top": {"bonds_to_the_slab_Å": {"Ir1–Ir(s)": [2.47, 2.51, 2.74, 2.75], "C9–Ir(s)": [2.23], "C12–Ir(s)": [2.2], "C14–Ir(s)": [2.14], "C16–Ir(s)": [2.12], "O18–Ir(s)": [1.95, 2.28]}, "own_bonds_Å": {"C2–C6": 1.52, "C6–C9": 1.52, "Ir1–C10": 2.04, "C9–C10": 1.5, "C10–C12": 1.51, "C12–C14": 1.49, "C9–C16": 1.5, "C14–C16": 1.5, "Ir1–O18": 2.25}, "bader_charge_e": -0.81, "bader_charges_e": {"Ir1": 0.24, "C2": 0.01, "C6": 0.05, "C9": -0.07, "C10": -0.14, "C12": -0.09, "C14": -0.1, "C16": -0.1, "O18": -0.79}, "work_function_eV": {"clean": 5.81, "with_it": 4.78}, "d_band_centre_of_the_bonded_atoms_when_clean_eV": -2.02, "largest_move_of_a_slab_atom_Å": 0.22, "wavenumbers_cm-1": "197i 78 90 105 114 132 155 166 194 216 240 286 359 391 414 503 528 542 595 642 733 754 813 833 864 892 917 920 944 951 1001 1025 1039 1077 1123 1174 1213 1239 1252 1269 1310 1358 1403 1430 1435 2775 2872 2910 2915 2973 2974 2994 3003 3039", "structure_Å": "Ir1 0.00 0.00 1.75; C2 3.01 1.09 3.43; H3 2.23 0.50 3.93; H4 3.88 1.11 4.11; H5 3.31 0.54 2.52; C6 2.55 2.50 3.11; H7 3.38 3.07 2.63; H8 2.34 3.04 4.06; C9 1.31 2.65 2.25; C10 0.09 1.85 2.62; H11 0.06 1.46 3.67; C12 -1.10 2.65 2.17; H13 -2.06 2.48 2.69; C14 -0.66 4.07 2.02; H15 -1.16 4.83 2.64; C16 0.84 4.06 2.02; H17 1.33 4.84 2.63; O18 -0.99 -2.02 1.61; Ir(s) -1.51 -0.98 0.05; Ir(s) -1.36 1.78 0.17; Ir(s) 1.54 -0.98 0.03; Ir(s) 1.45 1.76 0.21; Ir(s) -1.31 4.49 0.03; Ir(s) 1.40 4.49 0.02; Ir(s) -1.31 -3.68 0.08"}}, "notes_on_the_results": {"doubts": ["IrO(EtCp)* has a ring that lies on the slab, and holds its Ir by only one carbon, so it's well on the way to splitting."]}, "run_times": ["a search for a fragment's poses with the learned potential PET-MAD (98 atoms): 1,118 s on 16 vCPUs (Intel Xeon).", "a search for a step's saddles with the learned potential PET-MAD, 2 runs (98 atoms): 829 to 2,246 s each on 16 vCPUs (AMD EPYC, Intel Xeon).", "rev-vdW-DF2 search for a saddle and its ends in our DFT code, with the learned potential PET-MAD choosing the steps, 2 runs (98 atoms): 1,247 to 1,446 s each on 16 vCPUs (AMD EPYC).", "rev-vdW-DF2 relaxation of a slab in our DFT code (80 atoms): 58 s on 16 vCPUs (Intel Xeon).", "rev-vdW-DF2 single point on a slab in our DFT code, with a search for lower electronic states, 3 runs (80 to 98 atoms): 70 to 650 s each on 16 vCPUs (AMD EPYC, Intel Xeon).", "r²SCAN+rVV10 single point on a slab in our DFT code, with a search for lower electronic states, 2 runs (80 to 98 atoms): 261 to 614 s each on 16 vCPUs (AMD EPYC, Intel Xeon).", "optB88-vdW single point on a slab in our DFT code, with a search for lower electronic states, 2 runs (80 to 98 atoms): 65 to 70 s each on 16 vCPUs (AMD EPYC).", "RPBE single point on a slab in our DFT code, with a search for lower electronic states, 2 runs (80 to 98 atoms): 49 to 87 s each on 16 vCPUs (AMD EPYC, Intel Xeon).", "searches for saddles and their ends with a learned potential, and not DFT (98 atoms): 18 s on one shared H100.", "rev-vdW-DF2 force constants of an adsorbate by finite differences in our DFT code, 3 runs (98 atoms): 907 to 3,127 s each on 16 vCPUs (AMD EPYC, Intel Xeon)."]}